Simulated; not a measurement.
{"formula": "Y4O4Se3", "space_group": "Amm2", "property": "phonon spectrum", "method": {"name": "harmonic phonons by finite displacements in r²SCAN", "program": "Our DFT code for the forces and phonopy 4.13 for the interpolation, with our own scripts for the force constants and sums", "known_error": "In our tests of r²SCAN, 11 of 136 crystals with a measured structure had an imaginary mode, and in 7 crystals whose lowest mode was at 20i to 73i cm⁻¹, VASP's lay within 9 cm⁻¹ of it."}, "notes": ["The force constants are from frozen waves at 6 distinct wavevectors, on a superlattice that is at least 7 Å across.", "The LO–TO splitting is from Born charges and ε∞ found by perturbation theory in our DFT code with r²SCAN.", "The optical frequencies at Γ are without the shift of the longitudinal modes.", "The zone's boundary is listed only where a wave doubles the cell.", "The dispersion's lines are in the reciprocal axes of the conventional cell, and run from Γ up to the wave that doubles the primitive cell. A point with * is interpolated, which is least sure for the lowest branches, and can make a real mode imaginary. At ζ = 0 the longitudinal modes have their shift for that direction. On a superlattice under 10 Å across, a low mode with * can be off by half or more, as one was in our test of HfVGe. A mode with * that lies below the lowest calculated one may be the interpolation's own error.", "A negative frequency is an imaginary one.", "Wavevectors q are in the reciprocal axes of the conventional cell.", "The remaining notes are on the crystal's structure and ground state.", "The gap in r²SCAN is typically 20 to 30% too narrow, by our tests."], "structure": {"cell": {"a": 8.306, "b": 3.843, "c": 12.414}, "sites": [["Y", "2a", 0, 0, 0], ["Y", "2b", 0.5, 0, 0.016], ["Y", "4c", 0.2378, 0, 0.676], ["O", "2a", 0, 0, 0.5861], ["O", "2b", 0.5, 0, 0.6126], ["O", "4c", 0.2451, 0, 0.0816], ["Se", "2a", 0, 0, 0.3105], ["Se", "4c", 0.3521, 0, 0.3504]], "relaxed_in": "r²SCAN", "starting_structure": "a calculated one from the Alexandria database"}, "values": {"has_imaginary_modes": null, "highest_frequency_cm-1": 590, "optical_frequencies_at_gamma_cm-1": [54, 60, 101, 107, 108, 111, 136, 140, 146, 151, 156, 159, 169, 174, 228, 231, 231, 247, 331, 349, 362, 367, 369, 424, 431, 447, 484, 502, 508, 527], "highest_longitudinal_frequency_at_gamma_cm-1": 553, "frequencies_at_zone_boundary_cm-1": {"q = (0, 1/2, 1/2)": [-2, 101, 121, 123, 124, 128, 131, 132, 135, 143, 145, 150, 158, 159, 173, 185, 218, 233, 255, 263, 269, 314, 333, 334, 342, 378, 388, 408, 430, 493, 512, 557, 590], "q = (0, 0, 1)": [27, 57, 62, 69, 85, 98, 99, 113, 126, 132, 137, 143, 147, 149, 157, 168, 172, 213, 233, 242, 255, 335, 348, 365, 374, 390, 424, 432, 479, 499, 510, 514, 553], "q = (1/2, 0, 0)": [37, 49, 54, 55, 88, 104, 109, 115, 122, 123, 141, 143, 150, 161, 161, 166, 196, 211, 220, 239, 242, 344, 354, 371, 394, 396, 421, 451, 474, 486, 505, 512, 515], "q = (1/2, 0, 1)": [71, 76, 83, 84, 95, 95, 100, 102, 110, 123, 130, 138, 148, 162, 163, 165, 199, 208, 220, 237, 240, 343, 360, 374, 398, 432, 433, 442, 451, 452, 508, 519, 521], "q = (1/2, 1/2, 1/2)": [74, 103, 117, 120, 124, 125, 132, 136, 142, 142, 151, 155, 157, 168, 173, 176, 228, 235, 251, 253, 264, 334, 339, 352, 356, 356, 379, 381, 391, 528, 532, 545, 585]}, "dispersion_cm-1": {"(ζ, 0, 0)": {"ζ = 0": [0, 0, 0, 60, 68, 101, 108, 108, 111, 140, 146, 149, 151, 159, 162, 169, 174, 228, 231, 232, 247, 349, 356, 362, 369, 412, 424, 431, 447, 485, 502, 508, 527], "ζ = 1/24*": [-3, 6, 11, 60, 68, 99, 108, 110, 111, 140, 145, 149, 152, 159, 162, 169, 174, 229, 230, 232, 247, 349, 356, 362, 369, 413, 422, 432, 446, 485, 502, 508, 527], "ζ = 1/4*": [18, 31, 57, 60, 76, 86, 106, 113, 122, 136, 138, 149, 157, 157, 160, 168, 183, 223, 226, 235, 243, 346, 355, 366, 381, 408, 434, 438, 444, 491, 503, 506, 525], "ζ = 1/2": [37, 49, 54, 55, 88, 104, 109, 115, 122, 123, 141, 143, 150, 161, 161, 166, 196, 211, 220, 239, 242, 344, 354, 371, 394, 396, 421, 451, 474, 486, 505, 512, 515]}, "(0, ζ, 0)": {"ζ = 0": [0, 0, 0, 54, 63, 101, 107, 111, 135, 136, 140, 148, 151, 156, 159, 169, 174, 228, 231, 231, 247, 331, 349, 367, 369, 423, 424, 447, 484, 491, 501, 527, 537], "ζ = 1/2*": [-2, 110, 112, 123, 123, 125, 127, 135, 135, 144, 146, 152, 158, 161, 173, 186, 219, 235, 253, 263, 269, 314, 333, 334, 342, 379, 386, 408, 430, 494, 510, 557, 590], "ζ = 1": [27, 57, 62, 69, 85, 98, 99, 113, 126, 132, 137, 143, 147, 149, 157, 168, 172, 213, 233, 242, 255, 335, 348, 365, 374, 390, 424, 432, 479, 499, 510, 514, 553]}, "(0, 0, ζ)": {"ζ = 0": [0, 0, 0, 54, 60, 101, 107, 108, 111, 136, 146, 148, 151, 156, 169, 174, 188, 229, 231, 232, 247, 331, 349, 362, 367, 372, 424, 431, 484, 501, 508, 527, 553], "ζ = 1/2*": [17, 38, 56, 64, 67, 100, 102, 103, 112, 136, 145, 146, 150, 156, 168, 172, 173, 218, 232, 239, 252, 333, 349, 363, 370, 381, 424, 432, 482, 500, 509, 520, 553], "ζ = 1": [27, 57, 62, 69, 85, 98, 99, 113, 126, 132, 137, 143, 147, 149, 157, 168, 172, 213, 233, 242, 255, 335, 348, 365, 374, 390, 424, 432, 479, 499, 510, 514, 553]}}, "density_of_states": {"bin_width_cm-1": 40, "percent_of_modes": [1, 6, 12, 21, 10, 9, 5, 0, 9, 7, 5, 3, 6, 4, 2], "percent_imaginary": "<0.1"}, "mean_frequency_cm-1": null, "zero_point_energy_meV_per_atom": null, "vibrational_entropy_J_per_K_mol_atoms": null, "isochoric_heat_capacity_J_per_K_mol_atoms": null}, "ground_state": {"method": "r²SCAN", "program": "our DFT code", "energy_above_hull_meV_per_atom": 1, "magnetic_order": "none"}, "notes_on_the_results": {"notes": ["It isn't settled whether any mode is imaginary. The lowest calculated mode is 2i cm⁻¹ at q = (0, 1/2, 1/2). That mode's stiffness is within the calculation's noise of zero. It has 100% of its kinetic energy on Se, and moves the atoms mostly along a. Se moves furthest.", "The sums over the modes don't count as values, since they need every mode to be real, which is in doubt. The sums over the zone give a mean frequency of 252 cm⁻¹, a zero-point energy of 46.9 meV per atom, and at 298 K an entropy of 26.8 and a heat capacity of 21.5 J/(K·mol of atoms). The lowest gap in the spectrum runs from 269 to 314 cm⁻¹."]}, "run_times": {"this_property": ["Our DFT code, r²SCAN single point, 23 runs (11 atoms, 128 k-points): 18 to 34 s each on 4 vCPUs (AMD EPYC), summing to 11 min.", "Our DFT code, r²SCAN single point, 71 runs (22 atoms, 64 k-points): 10 to 32 s each on 16 vCPUs, summing to 19 min.", "Our DFT code, r²SCAN DFPT permittivity and Born charges with their ground state (11 atoms, 96 k-points, 768-point k-mesh for the density and further k-points of its own for the field's response): 3.4 min on 16 vCPUs (AMD EPYC).", "phonopy, phonon spectrum and thermal properties from given force constants (11 atoms): 3 s on 4 vCPUs (AMD EPYC).", "phonopy, phonon density of states from given force constants (11 atoms): 2 s on 4 vCPUs (AMD EPYC).", "phonopy, phonon dispersion from given force constants (11 atoms): 2 s on 4 vCPUs (AMD EPYC).", "Together these used 6.7 vCPU-hours."]}}